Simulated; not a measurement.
{"formula": "MoPt12In3", "space_group": "P4/mmm", "property": "orbital make-up of the electronic states", "method": {"name": "r²SCAN, with Löwdin's projections of the states", "program": "our DFT code", "known_error": "In our tests on 61 crystals, our DFT code and VASP agreed within 0.05 eV on a centre and 1 point on a share nine times in ten, but another choice of orbitals often changes a share by 10 to 60% of itself, and typically moves a centre by 0.1 eV, or by 0.3 for an early metal's d and 0.7 for a metal's p."}, "notes": ["Our DFT code projects the states on free atoms' orbitals, made orthogonal by Löwdin's method, and our own script averages over energy, so counts and shares are approximate.", "A shell's centre is the mean energy of the middle 80% of its filled states, over all its element's atoms, and its marks are the means around their 10% and 90% points. Its count includes its share of the bonds, so a formally empty shell has one too.", "Energies are from the Fermi level, and states are counted down to −12 eV, or −17 for Mo 4d, In 5s and In 5p. A shell may have gaps between its marks, so its centre is a mean and needn't be a level. Weight in a distant band can pull a mark far out, and the centre too.", "Densities of states are of both spins, and are converged to about 5%, except beside narrow peaks and in dips. Those at the Fermi level are averaged over about 0.1 eV, so beside a steep edge they take in its tail.", "The rest of the states lies in shells that aren't named, such as most elements' outer s, or in no orbital, as between the atoms. Most metals' empty p shells aren't projected on, so their neighbours' counts and shares take in part of that weight.", "These states are calculated without spin–orbit coupling, which would split In 5p and Pt 5d.", "The remaining notes are on the crystal's structure and ground state.", "r²SCAN can give a metal moments that are too large, or that the real one lacks, and can choose the wrong order."], "caution": "The crystal's structure or ground state is in some doubt; see the notes after the results.", "values": {"filled_shells": {"Mo 4d": {"electrons_per_atom": 5.0, "centre_eV": -3.6, "lower_mark_eV": -6.6, "upper_mark_eV": -0.6}, "Pt 5d": {"electrons_per_atom": 9.0, "centre_eV": -3.4, "lower_mark_eV": -5.9, "upper_mark_eV": -1.1}, "In 5s": {"electrons_per_atom": 1.2, "centre_eV": -6.48, "lower_mark_eV": -9.3, "upper_mark_eV": -0.8}, "In 5p": {"electrons_per_atom": 2.1, "centre_eV": -4.79, "lower_mark_eV": -7.8, "upper_mark_eV": -1.7}}, "states_at_the_fermi_level_per_eV_per_atom": 0.55, "mean_states_per_eV_per_atom_in_ranges_from_the_fermi_level": {"−1.5 to 0 eV": 0.84, "−0.3 to 0 eV": 0.7, "0 to 0.3 eV": 0.44, "0 to 1.5 eV": 0.5}, "shares_at_the_fermi_level_percent": {"Pt 5d": 81, "Mo 4d": 10, "In 5p": 2, "In 5s": 2, "the rest": 4}, "states_at_the_fermi_level_per_eV_per_atom_of_its_element": {"Mo 4d": 0.91, "Pt 5d": 0.59, "In 5s": 0.058, "In 5p": 0.07}}, "structure": {"cell": {"a": 3.995, "c": 15.989}, "sites": [["Mo", "1a", 0, 0, 0], ["Pt", "1c", 0.5, 0.5, 0], ["Pt", "1d", 0.5, 0.5, 0.5], ["Pt", "2h", 0.5, 0.5, 0.2455], ["Pt", "4i", 0, 0.5, 0.1175], ["Pt", "4i", 0, 0.5, 0.3741], ["In", "1b", 0, 0, 0.5], ["In", "2g", 0, 0, 0.2508]], "relaxed_in": "r²SCAN", "starting_structure": "a calculated one from the Alexandria database"}, "ground_state": {"method": "r²SCAN", "program": "our DFT code", "energy_above_hull_meV_per_atom": 0, "magnetic_order": "ferromagnetic", "kind_of_order_is_decided_in_this_method": false}, "notes_on_the_results": {"notes": ["Within 1.5 eV of the Fermi level the density of states, per eV and atom and averaged over about 0.1 eV, is highest (1.29) at the lower end of that range. Within 1.5 eV of the Fermi level it is lowest (0.36) at +0.40 eV.", "The remaining notes are on the crystal's structure and ground state.", "The magnetic order is undecided, since the lowest states are too close to rank with confidence."]}, "run_times": {"this_property": ["Our DFT code, r²SCAN single point with density of states (16 atoms, 243 k-points, 1,445-point k-mesh for the density of states, spin-polarised): 2.4 min on 16 vCPUs (Intel Xeon)."]}}